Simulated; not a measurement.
{"material": "amorphous SiO₂/largely crystalline HfO₂ with an oxide layer of 50% Hg and 50% Zr", "family": "dipole layers between amorphous silica and largely crystalline hafnia", "design": {"dopant": "Zr", "codopant": "Hg", "share": 50}, "added_cations_1e14_per_cm2": {"Hg": 3.63, "Zr": 3.63}, "method": "Learned potentials made this structure. NEP89 quenched the two films, and PET-MAD relaxed them, and then, with every mass set to 25 u, melted the middle of the stack at 5000 K, held it at 3200 K for 4.5 ps, cooled it to 1400 K in 9 ps and then to 100 K, and relaxed it. r²SCAN at 500 eV (PAW, Γ point, dipole correction) then relaxed it for up to 12 steps, towards 0.12 eV/Å. Atoms tagged 0 stayed where the potentials put them, and those tagged 2 moved as one body. The undoped stacks' and crystalline oxides' values were calculated beforehand in the DFT code, with the same PAW files. A threshold shift is the vacuum step of a blank, which is the same stack with a layer of HfO₂, less this stack's.", "check_against_measurements": "This method missed its check: for six elements, differences between mean shifts were 0.32 V off, where 0.25 was allowed and predicting no change gives 0.44. That supports a large change's direction, and not its size. The other quantities are unchecked. No measured shift was compared for Hg. No measured shift was compared for Zr.", "limits": "There is no silicon channel, gate metal or fixed charge, and the layer was put at the interface by hand. The potentials have no explicit long-range electrostatics. PET-MAD's energies favour large dipoles more than r²SCAN's do, so it probably exaggerates differences between layers. The slab's free faces can set its gap. The melt's height is fixed by an assumed volume for each oxide, which the added thickness mostly repeats.", "note": "This is one small glass. Its step scatters from glass to glass by 0.6 to 1.2 V, depending on the layer, so only the mean of many is a prediction. A state's shares are as the DFT code divides it among the atoms, and another division would give other shares.", "zero_of_the_shifts": "The blank only adds HfO₂ to HfO₂, which should shift nothing, yet its vacuum step lies 0.26 ± 0.05 V from that of the stack with no layer, for an unknown cause. So the zero of these shifts is unsure by about that much, and those from the blank were mostly more negative than the measured ones.", "r2SCAN": {"vacuum_step_hafnia_less_silica_eV": -2.411, "slab_gap_eV": 1.28, "highest_filled_state_shares": {"O": 0.95, "Si": 0.05, "Hf": 0.0, "Hg": 0.0, "Zr": 0.0}, "lowest_empty_state_shares": {"O": 0.42, "Si": 0.01, "Hf": 0.05, "Hg": 0.51, "Zr": 0.0}, "threshold_shift_V": 1.24, "largest_force_left_eV_per_angstrom": 0.307, "dopants": {"Hg": {"effective_coordination_number": 2.51, "oxygen_bond_angstrom": 2.094, "share_of_its_oxygens_on_Si": 0.33, "share_of_its_oxygens_on_Hf": 0.83}, "Zr": {"effective_coordination_number": 5.18, "oxygen_bond_angstrom": 2.059, "share_of_its_oxygens_on_Si": 0.4, "share_of_its_oxygens_on_Hf": 0.7}}, "Si_O_Si_bridges": 43, "oxygens_on_one_Si": 11, "O_O_bonds": 0}, "structure_from_the_learned_potentials": {"cell_angstrom": [10.5, 10.5, 29.0], "elements": "O O O O O Si Si O O O O O O O Si O O Si O O O Si Si Si Si O O Si O O O Si O Si O O O O O O O Si O O O Si O Si O O Si Si O O Si O Si O O Si Si O O O Si O Si O O Si O Si Hf Hf Hf Hf Hf O O O O Hf O O Hf O Hf Hf Hf O O O O Hf O Hf O O O O O O O O O O O O O O O Hf Hf O Hf O Hf O O O Hf O Hf O O O O Hf O Hf O Hf Hf Hf O O O O O O O O O Hf O O O Hg O Zr O O O Zr Zr Hg Hg O O O O O Zr Hg", "tags": "11101111001111100001111010001011000001101101100001000001001011000110000121212121212221212211122211122221221121121221221211112211111121221221221111111111111111111111", "positions_angstrom": [[4.119, 10.439, 15.237], [2.557, 8.253, 10.724], [2.184, 4.627, 10.084], [6.349, 4.383, 5.766], [6.889, 9.021, 9.206], [3.096, 7.68, 12.142], [5.402, 9.423, 15.423], [4.745, 7.533, 12.126], [3.03, 7.819, 6.118], [0.044, 4.913, 8.497], [10.304, 0.462, 9.716], [0.194, 1.554, 11.778], [6.089, 1.872, 12.902], [7.254, 8.457, 11.738], [3.431, 0.969, 10.711], [4.617, 9.996, 6.287], [5.6, 1.878, 5.772], [1.66, 4.864, 8.553], [2.139, 3.711, 7.521], [2.286, 6.254, 12.211], [8.103, 0.317, 10.774], [1.298, 2.091, 12.746], [2.487, 9.12, 9.383], [7.954, 4.515, 6.03], [7.889, 9.265, 10.465], [3.749, 8.804, 8.467], [10.024, 2.492, 7.452], [2.183, 3.877, 5.9], [6.358, 2.8, 10.274], [4.959, 3.397, 7.846], [4.593, 0.074, 11.366], [2.486, 4.726, 11.68], [3.728, 3.622, 5.47], [8.817, 10.15, 6.167], [9.662, 0.844, 5.435], [1.021, 2.878, 5.304], [1.15, 9.013, 8.465], [5.158, 4.676, 15.155], [6.322, 6.415, 9.198], [2.187, 6.271, 7.958], [2.755, 1.477, 12.135], [6.957, 2.753, 11.854], [5.723, 0.973, 8.245], [9.321, 8.58, 9.965], [2.45, 0.174, 9.771], [6.803, 7.678, 8.317], [1.872, 5.429, 5.491], [10.202, 9.527, 8.949], [5.679, 7.827, 7.148], [9.072, 1.589, 17.992], [5.149, 3.364, 6.218], [10.038, 2.383, 5.824], [9.385, 9.998, 7.668], [8.171, 4.303, 7.646], [5.798, 0.552, 6.663], [3.931, 2.224, 9.854], [9.48, 3.697, 8.394], [8.848, 3.365, 5.284], [3.9, 4.323, 12.332], [4.233, 8.568, 6.953], [6.156, 7.99, 12.846], [9.279, 2.902, 9.768], [7.244, 10.468, 6.283], [8.555, 5.945, 5.514], [9.135, 7.288, 6.233], [6.895, 4.288, 12.529], [5.331, 2.355, 9.057], [8.223, 7.359, 7.592], [0.26, 7.228, 6.411], [1.817, 6.752, 6.446], [8.934, 8.699, 5.432], [9.392, 1.485, 10.732], [0.918, 1.431, 23.28], [4.761, 5.179, 19.579], [3.513, 3.181, 22.195], [2.227, 3.42, 18.021], [8.761, 6.681, 22.171], [3.751, 3.26, 19.98], [2.396, 4.93, 21.899], [8.823, 6.513, 20.081], [7.642, 4.932, 21.887], [2.497, 1.318, 15.893], [4.884, 3.185, 23.668], [7.326, 10.175, 23.705], [6.178, 1.429, 23.291], [6.348, 1.808, 18.922], [3.514, 6.683, 22.192], [7.52, 6.457, 18.297], [8.759, 10.181, 22.17], [2.07, 3.179, 23.716], [7.359, 3.282, 16.178], [0.964, 5.025, 17.798], [3.509, 6.712, 20.142], [6.178, 4.931, 23.288], [10.128, 3.181, 23.646], [0.922, 4.928, 23.281], [9.124, 5.236, 15.049], [8.474, 2.336, 11.932], [2.23, 3.426, 15.972], [4.923, 1.437, 21.709], [4.924, 8.431, 21.708], [7.327, 6.681, 23.702], [2.069, 6.681, 23.708], [6.826, 6.135, 16.399], [7.642, 8.43, 21.884], [10.17, 1.434, 21.69], [6.627, 4.671, 19.112], [8.954, 3.255, 20.025], [10.171, 8.435, 21.692], [5.846, 9.368, 13.776], [1.63, 9.955, 15.938], [6.18, 8.428, 23.286], [2.398, 8.155, 15.406], [7.326, 3.182, 23.704], [0.922, 8.432, 23.279], [5.455, 6.801, 18.455], [3.511, 10.184, 22.191], [4.882, 10.184, 23.663], [6.519, 9.933, 16.394], [2.068, 10.182, 23.712], [2.325, 8.203, 19.264], [1.224, 1.634, 17.652], [7.758, 3.078, 18.234], [7.562, 8.425, 18.916], [10.129, 6.682, 23.646], [4.882, 6.683, 23.668], [3.852, 4.774, 17.854], [9.662, 8.438, 19.472], [3.723, 1.799, 17.63], [7.208, 5.011, 14.723], [4.688, 8.01, 15.658], [10.284, 4.921, 19.545], [8.76, 3.182, 22.172], [4.546, 1.489, 19.373], [2.395, 1.433, 21.896], [10.171, 4.929, 21.694], [2.999, 6.059, 15.294], [2.398, 8.435, 21.898], [4.921, 4.936, 21.708], [3.85, 10.03, 19.871], [10.126, 10.187, 23.645], [7.642, 1.43, 21.893], [0.857, 9.677, 19.154], [10.432, 1.297, 19.326], [6.752, 6.77, 13.695], [3.807, 2.225, 14.442], [0.608, 7.419, 15.348], [7.794, 1.195, 15.681], [1.501, 3.748, 12.629], [4.572, 0.744, 13.284], [2.74, 8.58, 13.422], [1.22, 1.57, 14.25], [8.936, 4.877, 17.958], [10.258, 6.041, 16.428], [4.679, 6.186, 16.559], [10.02, 10.365, 15.574], [6.632, 5.538, 10.922], [0.963, 3.202, 19.658], [9.358, 7.429, 17.601], [0.783, 7.007, 19.599], [2.83, 7.782, 17.459], [9.079, 10.286, 20.104], [3.394, 4.223, 14.393], [5.787, 9.141, 19.497]]}, "structure_after_r2SCAN": {"cell_angstrom": [10.5, 10.5, 29.0], "elements": "O O O O O Si Si O O O O O O O Si O O Si O O O Si Si Si Si O O Si O O O Si O Si O O O O O O O Si O O O Si O Si O O Si Si O O Si O Si O O Si Si O O O Si O Si O O Si O Si Hf Hf Hf Hf Hf O O O O Hf O O Hf O Hf Hf Hf O O O O Hf O Hf O O O O O O O O O O O O O O O Hf Hf O Hf O Hf O O O Hf O Hf O O O O Hf O Hf O Hf Hf Hf O O O O O O O O O Hf O O O Hg O Zr O O O Zr Zr Hg Hg O O O O O Zr Hg", "tags": "11101111001111100001111010001011000001101101100001000001001011000110000121212121212221212211122211122221221121121221221211112211111121221221221111111111111111111111", "positions_angstrom": [[4.33, 10.607, 15.177], [2.499, 8.52, 10.737], [2.192, 4.654, 10.075], [6.349, 4.383, 5.766], [6.87, 9.036, 9.172], [3.151, 7.84, 12.032], [5.549, 9.523, 15.18], [4.773, 7.607, 11.893], [3.03, 7.819, 6.118], [0.044, 4.913, 8.497], [10.354, 0.428, 9.774], [0.26, 1.823, 11.647], [6.059, 1.877, 12.805], [7.334, 8.488, 11.661], [3.385, 1.068, 10.576], [4.617, 9.996, 6.287], [5.6, 1.878, 5.772], [1.66, 4.864, 8.553], [2.139, 3.711, 7.521], [2.341, 6.416, 12.121], [8.094, 0.361, 10.64], [1.325, 2.248, 12.686], [2.488, 9.245, 9.311], [7.954, 4.515, 6.03], [7.913, 9.301, 10.377], [3.749, 8.804, 8.467], [10.024, 2.492, 7.452], [2.183, 3.877, 5.9], [6.437, 2.796, 10.225], [4.959, 3.397, 7.846], [4.527, 0.11, 11.2], [2.569, 4.88, 11.616], [3.728, 3.622, 5.47], [8.817, 10.15, 6.167], [9.662, 0.844, 5.435], [1.021, 2.878, 5.304], [1.15, 9.013, 8.465], [5.314, 4.69, 15.005], [6.27, 6.425, 9.178], [2.187, 6.271, 7.958], [2.719, 1.51, 12.04], [7.013, 2.713, 11.787], [5.723, 0.973, 8.245], [9.323, 8.57, 9.938], [2.485, 0.342, 9.518], [6.803, 7.678, 8.317], [1.872, 5.429, 5.491], [10.202, 9.527, 8.949], [5.679, 7.827, 7.148], [9.243, 1.739, 17.588], [5.149, 3.364, 6.218], [10.038, 2.383, 5.824], [9.385, 9.998, 7.668], [8.171, 4.303, 7.646], [5.798, 0.552, 6.663], [3.991, 2.364, 9.891], [9.48, 3.697, 8.394], [8.848, 3.365, 5.284], [4.021, 4.517, 12.216], [4.233, 8.568, 6.953], [6.156, 8.033, 12.637], [9.221, 2.907, 9.762], [7.244, 10.468, 6.283], [8.555, 5.945, 5.514], [9.135, 7.288, 6.233], [7.007, 4.273, 12.439], [5.368, 2.369, 9.034], [8.223, 7.359, 7.592], [0.26, 7.228, 6.411], [1.817, 6.752, 6.446], [8.934, 8.699, 5.432], [9.416, 1.501, 10.694], [0.991, 1.664, 23.012], [4.872, 5.412, 19.339], [3.585, 3.414, 21.927], [2.359, 3.653, 17.86], [8.833, 6.914, 21.904], [3.864, 3.474, 19.72], [2.469, 5.163, 21.632], [8.889, 6.746, 19.809], [7.714, 5.165, 21.619], [2.706, 1.493, 15.762], [4.956, 3.418, 23.401], [7.398, 10.408, 23.437], [6.25, 1.663, 23.023], [6.499, 1.983, 18.63], [3.586, 6.916, 21.924], [7.645, 6.678, 18.033], [8.831, 10.414, 21.903], [2.142, 3.412, 23.448], [7.575, 3.429, 15.932], [1.109, 5.256, 17.563], [3.602, 6.935, 19.872], [6.25, 5.164, 23.021], [10.2, 3.414, 23.379], [0.995, 5.162, 23.014], [9.243, 5.374, 14.762], [8.496, 2.229, 11.989], [2.362, 3.577, 15.821], [4.995, 1.67, 21.442], [4.996, 8.664, 21.44], [7.399, 6.914, 23.435], [2.141, 6.914, 23.441], [6.99, 6.242, 16.167], [7.715, 8.664, 21.616], [10.242, 1.668, 21.422], [6.737, 4.839, 18.831], [9.073, 3.331, 19.721], [10.243, 8.668, 21.424], [5.815, 9.412, 13.547], [1.677, 10.192, 15.717], [6.252, 8.662, 23.019], [2.484, 8.342, 15.281], [7.398, 3.415, 23.437], [0.994, 8.665, 23.012], [5.598, 6.99, 18.229], [3.584, 10.417, 21.924], [4.954, 10.417, 23.396], [6.874, 10.032, 15.907], [2.14, 10.415, 23.445], [2.391, 8.449, 19.093], [1.387, 1.827, 17.571], [7.893, 3.322, 18.053], [7.645, 8.67, 18.592], [10.201, 6.915, 23.378], [4.955, 6.916, 23.4], [3.965, 4.989, 17.629], [9.724, 8.676, 19.203], [3.889, 1.987, 17.427], [7.331, 5.117, 14.449], [4.863, 8.197, 15.668], [10.442, 5.23, 19.295], [8.832, 3.415, 21.904], [4.703, 1.695, 19.18], [2.467, 1.666, 21.629], [10.243, 5.162, 21.426], [3.228, 6.253, 15.063], [2.47, 8.668, 21.631], [4.993, 5.169, 21.441], [3.931, 10.269, 19.621], [10.199, 10.42, 23.378], [7.714, 1.664, 21.626], [0.92, 9.927, 18.968], [10.519, 1.541, 19.195], [6.687, 6.833, 13.551], [3.803, 2.303, 14.22], [0.782, 7.504, 15.093], [7.158, 1.491, 15.698], [1.667, 3.894, 12.651], [4.53, 0.748, 13.087], [2.968, 8.786, 13.334], [1.167, 1.753, 14.209], [9.076, 5.073, 17.729], [10.348, 6.19, 16.159], [4.883, 6.287, 16.304], [10.289, 11.204, 16.0], [6.688, 5.492, 10.82], [1.062, 3.485, 19.47], [9.487, 7.627, 17.336], [0.846, 7.224, 19.385], [2.84, 8.067, 17.292], [9.129, 10.548, 19.82], [3.518, 4.357, 14.234], [5.845, 9.304, 19.241]]}, "run_times": ["melt and quench of 2 cells with the learned potential PET-MAD, 64 runs (164 atoms): 2,432 to 6,068 s each on 4 vCPUs (AMD EPYC, Intel Xeon).", "r²SCAN relaxation, 117 runs (164 atoms): 139 to 2,108 s each on 16 vCPUs (AMD EPYC, Intel Xeon).", "HSE06 single point, 2 runs (164 atoms): 415 to 482 s each on 16 vCPUs (AMD EPYC)."]}